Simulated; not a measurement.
{"formula": "K2Ta3WO12", "space_group": "R-3m", "property": "Bader charges", "method": {"name": "r²SCAN, with Bader's analysis of the density", "program": "our DFT code", "known_error": "In our tests on over 100 crystals, our DFT code's and VASP's mean charges of an element differed by 0.01 e in the median, and by about 0.3 e at most, in perchlorates, where our DFT code's match a calculation with all the electrons."}, "notes": ["A Bader charge is not an oxidation state: in a salt it's usually smaller, and in an alloy it also counts how the atoms share the space.", "Our own script averages the atoms' charges, and gives any maximum of the density on a bond between two like atoms of a non-metal or metalloid to those atoms.", "Electrons between the atoms, as in an electride, count as an atom's unless the density has a maximum there.", "The values leave out spin–orbit coupling.", "The remaining notes are on the crystal's structure and ground state.", "Without a U, r²SCAN can turn an insulating oxide or halide with moments into a metal.", "r²SCAN can give a metal moments that are too large, or that the real one lacks, and can choose the wrong order."], "caution": "The crystal's structure or ground state is in some doubt; see the notes after the results.", "values": {"mean_charges_e": {"K": 0.93, "Ta": 3.07, "W": 3.22, "O": -1.19}, "mean_basin_volumes_Å3": {"K": 24.7, "Ta": 8.9, "W": 8.5, "O": 16.0}}, "structure": {"cell": {"a": 7.374, "c": 17.951}, "sites": [["K", "6c", 0, 0, 0.3808], ["Ta", "9d", 0.5, 0, 0.5], ["W", "3a", 0, 0, 0], ["O", "18h", 0.1217, 0.8783, 0.9388], ["O", "18h", 0.1265, 0.8735, 0.1896]], "relaxed_in": "r²SCAN", "starting_structure": "a calculated one from the Alexandria database"}, "ground_state": {"method": "r²SCAN", "program": "our DFT code", "energy_above_hull_meV_per_atom": 96, "magnetic_order": "ferromagnetic", "kind_of_order_is_decided_in_this_method": false}, "notes_on_the_results": {"notes": ["The remaining notes are on the crystal's structure and ground state.", "The magnetic order is undecided, since a rougher run with opposed spins, which are slight within the atomic spheres, ended near or below parallel spins and wasn't followed up.", "The ground state's Fermi level lies about 0.2 eV below a gap of about 3.5 eV, with 1 hole between them for every 18 atoms."]}, "run_times": {"this_property": ["Our DFT code, r²SCAN single point with Bader charges (18 atoms, 7×7×7 k-mesh, spin-polarised): 41 s on 16 vCPUs (Intel Xeon)."]}}